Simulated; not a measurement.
{"formula": "MgAl2O4", "space_group": "Fd-3m", "property": "sound speeds, the Debye temperature, and rough estimates of the thermal conductivity", "method": {"name": "Christoffel's equation for sound, starting from the crystal as relaxed in revPBE+D3", "program": "dft", "run_in": "revPBE+D3", "by_quantity": ["Debye temperature, longitudinal speed of sound, transverse speed of sound: revPBE+D3, from the elastic constants"], "in_general": "The elastic constants, from strained cells in the ground state's own method, give the speeds and the Debye temperature. Cahill's model gives the conductivity of a glass, and Slack's formula a rough one for the crystal, with no scattering calculated and the anharmonicity guessed from Poisson's ratio. In our test on 51 measured crystals, with r²SCAN's elastic constants, Slack's was typically off by a factor of 2.6, either way. The ground state's own program gives the stresses. Our own scripts fit the elastic constants to them, and apply the published formulas."}, "structure": {"origin_choice": 2, "cell": {"a": 8.105}, "sites": [["Mg", "8a", 0.125, 0.125, 0.125], ["Al", "16d", 0.5, 0.5, 0.5], ["O", "32e", 0.2632, 0.2632, 0.2632]], "relaxed_in": "revPBE+D3", "starting_structure": "a measured one from the Crystallography Open Database"}, "values": {"longitudinal_sound_speed_of_a_polycrystal_in_km/s": 9.46, "shear_sound_speed_of_a_polycrystal_in_km/s": 5.23, "Debye_mean_of_the_sound_speeds_in_km/s": 5.73, "highest_sound_speed_in_any_direction_in_km/s": 10.35, "lowest_sound_speed_in_any_direction_in_km/s": 3.89, "acoustic_impedance_of_a_polycrystal_in_MRayl": 33.6, "Debye_temperature_from_the_elastic_constants_in_K": 805, "least_lattice_thermal_conductivity_at_300_K_by_Cahill's_model_in_W/(m_K)": 1.63, "lattice_thermal_conductivity_at_300_K_by_Slack's_formula_in_W/(m_K)": 14.8}, "notes_on_the_results": {"notes": ["Sound, from the elastic constants by the DFT code's revPBE+D3: in a polycrystal 9.46 km/s lengthwise and 5.23 in shear, from a bulk modulus of 188 GPa, a shear modulus of 97.1 GPa and a density of 3.55 g/cm³. Its acoustic impedance is 33.6 MRayl.", "The three waves' speeds in km/s are 8.56, 6.37 and 6.37 along a. Over all directions they range from 3.89 to 10.35.", "Debye temperature: 805 K, from a mean speed of 5.73 km/s, which is over the single crystal's directions and weights the slowest waves most.", "Cahill's model gives 1.63 W/(m K) at 300 K for the conductivity that its lattice would have as a glass, which is roughly the least that it could have.", "Slack's formula gives 15 W/(m K) at 300 K, for 14 atoms in the primitive cell and a Grüneisen parameter of 1.65, which is only guessed from Poisson's ratio, 0.28. No scattering of phonons was calculated."]}, "run_times": {"this_calculation": ["revPBE+D3 relaxation in a fixed cell for the elastic constants, 3 runs (14 atoms, 5×5×5 k-mesh): from 1 s (1 step) to 15 s (5 steps) on 4 vCPUs (Intel Xeon), summing to 28 s."]}}